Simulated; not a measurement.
{"formula": "Ca2SnO4", "space_group": "Pbam", "property": "point defect", "of": {"defect": "Sn on Ca's site"}, "method": {"name": "DD-RSH-CAM supercell at one k-point, with the atoms relaxed from where r²SCAN left them after a search in PBEsol, and corrected for its size, with r²SCAN's changes of energy in a larger supercell of 224 atoms", "program": "VASP 6.6.1, with our DFT code for the band gap and the permittivities, and pydefect 0.10.1 for the correction", "known_error": "This sort of defect wasn't checked systematically, but donors' levels deeper than 0.1 eV were 0.4 eV from measured ones on average, and anion vacancies' 0.2 eV; those tests had no larger supercell and no relaxation in the hybrid."}, "notes": ["Charges from +2 to 0 were calculated, in a supercell of 84 atoms whose images lie 11.3 Å apart. There, at one mean-value k-point, away from Γ, VASP relaxed 15 defect structures with PBEsol, and then, with r²SCAN, the best at each charge that the defect held. A relaxation stops, often at its first step in the second functional, once it is predicted to gain under 4 meV more in the first or 8 meV in the second, and that gain is counted. One that runs out of steps may have up to 50 meV left. The size correction (after Kumagai and Oba) uses a static permittivity of 10.6 to 12.8 by axis.", "In our tests on nine oxides of Zn, Cd or main-group metals, DD-RSH-CAM's gap was always wider than the measured one, by 0.7 eV on average. So this gap may be too wide, and levels may lie nearer one edge or both than is given.", "The remaining notes are on the crystal's structure and ground state.", "The gap in r²SCAN is typically 20 to 30% too narrow, by our tests."], "caution": "Some of these results are doubtful; see the notes after them.", "structure": {"cell": {"a": 5.743, "b": 9.717, "c": 3.266}, "sites": [["Ca", "4g", 0.0702, 0.3184, 0], ["Sn", "2b", 0, 0, 0.5], ["O", "4g", 0.2274, 0.0483, 0], ["O", "4h", 0.1357, 0.8073, 0.5]], "relaxed_in": "r²SCAN", "starting_structure": "a measured one from the Crystallography Open Database"}, "values": {"host_band_gap_eV": 5.96, "stable_charges": [2, 0], "further_charges_may_be_stable": true, "transition_levels": [{"charges": "+2/0", "above_valence_band_eV": 4.22, "below_conduction_band_eV": 1.73}]}, "ground_state": {"method": "r²SCAN", "program": "our DFT code", "energy_above_hull_meV_per_atom": 0, "magnetic_order": "none"}, "notes_on_the_results": {"notes": ["VASP then relaxed the perfect cell and three of the defect's structures in DD-RSH-CAM, on the same lattice. The perfect cell's atoms moved by up to 0.02 Å, which gained 0.23 eV, and the defect's structures were given the same moves beforehand. The valence-band top is the perfect cell's highest level, moved by r²SCAN's step from its k-point to the true top. The gap of 5.96 eV is DD-RSH-CAM's by our DFT code on r²SCAN's structure, plus the 0.10 eV by which relaxing widened it at the cell's k-point. These values leave out spin–orbit coupling, which hardly changes the ground state's gap. DD-RSH-CAM's share of exact exchange falls from 100% at short range to 27% at long range, which is the inverse of the crystal's electronic permittivity, and is half way between at 0.3 Å.", "With r²SCAN, VASP also relaxed the states that are stable or nearly so in a larger supercell, of 224 atoms whose images lie 15.0 Å apart, and corrected them likewise. That changed their energies by +0.04 eV at +2, 0.00 eV at +1 and −0.01 eV at 0. DD-RSH-CAM wasn't run in that cell, and its energies at those charges are given the same changes.", "As the Fermi level rises through the gap, the defect's charge goes from +2 to 0. (+2/0) lies 4.22 eV above the valence-band top and 1.73 eV below the conduction-band bottom. It takes more than one electron at once (negative U), and there the charge +1 lies 0.24 eV higher. No negative state was found to be stable in the gap.", "Counting from the valence-band top, the study from r²SCAN's energies, in HSE06's gap of 4.5 eV, has (+2/0) at 3.23 eV. That puts (+2/0) 1.26 eV below HSE06's conduction-band bottom.", "At a charge of +2, it has 7 O at 2.12 to 2.83 Å, where Ca had 7 O at 2.36 to 2.77 Å. At a charge of 0, it has 7 O at 2.30 to 2.80 Å, where Ca had 7 O at 2.36 to 2.77 Å.", "The defect's own relaxation in DD-RSH-CAM gained 0.06 eV at +2, 0.07 eV at +1 and 0.03 eV at 0.", "The following capture's numbers are only for information, and aren't settled, since one of its two states isn't counted as stable. At a charge of 0 the defect can capture a hole from the valence-band top, which frees 3.98 eV. The atoms then move, by 2.4 amu^½ Å in mass-weighted distance, and give 1.28 eV to phonons, so the emission peaks at 2.70 eV. Of that relaxation, 0.39 eV is the correction for the cell's size, mostly for the ions' polarisation beyond it. The motion and its forces are only those within the cell. By the forces that set off that motion, the phonons' mean energy is 56 meV, and so the Huang–Rhys factor is 23. That makes the band 0.63 eV wide at half its height in the cold, and 0.71 eV at 300 K. The two states' parabolas cross 1.4 eV up, which is the classical barrier to capture without light. Any error in DD-RSH-CAM's gap passes into these energies. This capture is at the level (+1/0), 3.98 eV above the valence-band top and 1.98 eV below the conduction-band bottom. That isn't among the levels above, since the state at a charge of +1 misses being stable by 0.24 eV where it comes nearest. In that state, with one unpaired electron and 40% of the atoms' spin on one Sn, it has 6 O at 2.15 to 2.67 Å, where Ca had 7 O at 2.36 to 2.77 Å (of which 1 O is now 2.78 Å away).", "No run was made at a negative charge, since the search stops where PBEsol shows no level of the defect's own for more electrons, so such a state isn't ruled out.", "Places off the site weren't searched at a charge of +2, and so small an ion may lie lower at one. Only the nearest neighbours are listed, so longer bonds may be left out."]}, "run_times": {"this_property": ["Our DFT code, r²SCAN DFPT permittivity and Born charges with their ground state (14 atoms, 60 k-points, further k-points of its own for the field's response): 21 s on 16 vCPUs (Intel Xeon).", "Our DFT code, RPA@r²SCAN dielectric matrix at one q-point with its ground state (14 atoms, 4 k-points, 760 empty bands, 150 eV screening cutoff): 17 s on 16 vCPUs (AMD EPYC).", "Our DFT code, DD-RSH-CAM single point (14 atoms, 30 k-points): 34 s on 16 vCPUs (AMD EPYC).", "Our DFT code, DD-RSH-CAM's screened stand-in single point with band energies (14 atoms, 30 k-points, bands at 7 k-points): 59 s on 16 vCPUs (AMD EPYC).", "Our DFT code, r²SCAN single point (14 atoms, 60 k-points): 6 s on 4 vCPUs (Intel Xeon 6975P-C).", "Our DFT code, HSE06 single point with band energies (14 atoms, 30 k-points, bands at 7 k-points): 50 s on 16 vCPUs (AMD EPYC).", "Our DFT code, r²SCAN single point with band energies (14 atoms, 135 k-points, bands at 4 k-points): 12 s on 4 vCPUs (AMD EPYC).", "Our DFT code, r²SCAN DFPT Γ-point phonons, permittivity and Born charges with their ground state (14 atoms, 60 k-points, further k-points of its own for the field's response): 73 s on 4 vCPUs (Intel Xeon).", "pydefect, finite-size charge corrections, 12 runs: 2 to 3 s each on 4 vCPUs, summing to 27 s.", "Its runs, timed or not, include those on the perfect crystal, and the semilocal search for the defect's structures."]}}